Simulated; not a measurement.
{"formula": "BaBe2(BO3)2", "space_group": "Fddd", "property": "Seebeck coefficient against doping and temperature", "of": {"carriers": "electrons"}, "method": {"name": "Boltzmann equation at a constant relaxation time, on HSE06's bands with spin–orbit coupling, as our own script fitted them to its levels and r²SCAN's", "program": "The DFT code and BoltzTraP2 26.3.1", "known_error": "In our only tests with gaps over 1 eV in r²SCAN, on three oxides and TiCoSb, whose gaps reach 2.2 eV, it fell short of all 14 measured coefficients, typically by a third."}, "notes": ["BoltzTraP2 interpolated the bands from 156 k-points that symmetry leaves distinct, and misses further points near the edges by about 2 meV.", "Each mass is that of one parabolic band with as many electrons and the same conductivity or Seebeck coefficient.", "The values without an axis are for grains of all orientations side by side.", "While one sign of carrier conducts, the coefficient depends on how the relaxation time changes with energy, and not on its length. The second set of values has scattering in proportion to the density of states, which in doped crystals missed measurements by more, nearly always falling short, and sometimes had the wrong sign.", "Doping only moves the Fermi level in the static crystal's bands, which is crude at 10²¹ per cm³. Phonon drag and polarons are left out, and whether the crystal can be so doped or so heated isn't calculated.", "The remaining notes are on the crystal's structure and ground state.", "The gap in r²SCAN is typically 20 to 30% too narrow, by our tests."], "values": {"net_doping_per_cm3": [1e+18, 1e+19, 1e+20, 1e+21], "seebeck_coefficient_microvolt_per_K": {"300 K": [-410, -218, -75, -44], "600 K": [-519, -324, -165, -81], "900 K": [-609, -413, -236, -110]}, "seebeck_coefficient_with_scattering_by_density_of_states_microvolt_per_K": {"300 K": [-364, -180, 7, -16], "600 K": [-440, -244, -56, -13], "900 K": [-499, -301, -113, -13]}, "seebeck_coefficient_by_axis_microvolt_per_K": {"a": {"300 K": [-410, -219, -86, -47], "600 K": [-531, -337, -181, -91], "900 K": [-629, -433, -256, -124]}, "b": {"300 K": [-407, -215, -60, -42], "600 K": [-503, -308, -145, -74], "900 K": [-587, -391, -215, -96]}, "c": {"300 K": [-411, -219, -71, -36], "600 K": [-512, -317, -152, -61], "900 K": [-591, -394, -214, -83]}}, "conductivity_over_relaxation_time_1e18_per_ohm_m_s": {"300 K": [0.06, 0.61, 5.6, 33], "600 K": [0.055, 0.54, 4.7, 31], "900 K": [0.044, 0.43, 4.0, 28]}, "conductivity_over_relaxation_time_by_axis_1e18_per_ohm_m_s": {"a": {"300 K": [0.082, 0.83, 8.0, 58], "600 K": [0.078, 0.77, 7.1, 55], "900 K": [0.067, 0.67, 6.3, 51]}, "b": {"300 K": [0.047, 0.48, 4.0, 18], "600 K": [0.04, 0.39, 3.2, 17], "900 K": [0.029, 0.29, 2.5, 15]}, "c": {"300 K": [0.051, 0.52, 4.9, 22], "600 K": [0.046, 0.46, 3.9, 20], "900 K": [0.035, 0.34, 3.1, 18]}}, "fermi_level_above_the_conduction_band_bottom_eV": {"300 K": [-0.06, 0.01, 0.15, 0.35], "600 K": [-0.17, -0.05, 0.1, 0.34], "900 K": [-0.33, -0.15, 0.05, 0.31]}, "conductivity_mass_in_electron_masses": {"300 K": [0.47, 0.46, 0.5, 0.86], "600 K": [0.52, 0.52, 0.6, 0.91], "900 K": [0.64, 0.65, 0.71, 1.0]}, "seebeck_mass_in_electron_masses": {"300 K": [0.52, 0.52, 0.56, 1.5], "600 K": [0.61, 0.62, 0.76, 1.4], "900 K": [0.82, 0.83, 0.94, 1.4]}, "highest_power_factor_over_relaxation_time_1e10_W_per_m_K2_s": {"300 K": 6.8, "600 K": 21, "900 K": 35}, "doping_at_that_power_factor_per_cm3": {"300 K": 7e+20, "600 K": 7e+20, "900 K": 7e+20}, "seebeck_coefficient_at_that_power_factor_microvolt_per_K": {"300 K": -53, "600 K": -95, "900 K": -128}, "with_a_coefficient_of_at_least_100_microvolt_per_K": {"highest_power_factor_over_relaxation_time_1e10_W_per_m_K2_s": {"300 K": 3.4, "600 K": 21}, "doping_at_that_power_factor_per_cm3": {"300 K": 3e+19, "600 K": 6e+20}, "seebeck_coefficient_at_that_power_factor_microvolt_per_K": {"300 K": -141, "600 K": -101}}, "gap_of_these_bands_eV": 7.37}, "structure": {"origin_choice": 2, "cell": {"a": 6.289, "b": 11.735, "c": 12.999}, "sites": [["Ba", "8a", 0.125, 0.125, 0.125], ["Be", "16g", 0.125, 0.125, 0.5326], ["B", "16f", 0.125, 0.4102, 0.125], ["O", "16f", 0.125, 0.5273, 0.125], ["O", "32h", 0.0819, 0.3521, 0.0361]], "relaxed_in": "r²SCAN", "starting_structure": "a measured one from the Crystallography Open Database"}, "ground_state": {"method": "r²SCAN", "program": "dft", "energy_above_hull_meV_per_atom": 0, "magnetic_order": "none"}, "notes_on_the_results": {"notes": ["The bands are r²SCAN's, corrected by a fit to HSE06's own levels at 50 k-points. Near the edges the fit misses a point that is left out of it by about 10 meV, on average.", "The bands have a gap of 7.37 eV, against a gap of 6.26 eV in r²SCAN with spin–orbit coupling.", "Within 0.3 eV of their bottom, the conduction bands have minima at Γ (one valley) and at Γ (one valley, 0.17 eV higher).", "The highest power factor is sought among the dopings of 10¹⁷ to 10²¹ per cm³ that give the coefficient the carriers' own sign, and leave the Fermi level within 0.5 eV of the gap. At 300 and 600 K its coefficient is under 100 μV/K in size, so the carriers' own conduction of heat would leave a poor thermoelectric."]}, "run_times": {"this_property": ["r²SCAN+SOC single point with band energies, 6 runs (22 atoms, 45 k-points): from 11 s (bands at 8 k-points) to 41 s (bands at 88 k-points) on 16 vCPUs (AMD EPYC), summing to 2.0 min.", "Gaussian-process model of a hybrid's correction to the bands, 4 runs: 2 to 3 s each on 4 vCPUs (AMD EPYC), summing to 9 s.", "HSE06+SOC single point with band energies, 3 runs (22 atoms, 3×3×3 k-mesh, light settings): from 96 s (bands at 12 k-points) to 2.2 min (bands at 18 k-points) on 16 vCPUs (AMD EPYC), summing to 5.4 min.", "BoltzTraP2, band interpolation and Boltzmann transport (22 atoms, 15 bands, 156 irreducible k-points): 17 s on 4 vCPUs (AMD EPYC).", "BoltzTraP2, band interpolation and search for valleys (22 atoms, 15 bands, 156 irreducible k-points): 10 s on 4 vCPUs (AMD EPYC).", "Together these used 2.0 vCPU-hours."]}}